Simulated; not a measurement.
{"formula": "LiTlMnBr6", "space_group": "P312", "property": "effective masses", "method": {"name": "r²SCAN+U+rVV10 without spin–orbit coupling or phonons, as the bare bands' conductivity masses, averaged over each edge's carriers at 300 K", "program": "The DFT code and BoltzTraP2 26.3.1", "known_error": "We have no test on magnets, whose masses depend strongly on the functional and the U."}, "notes": ["A carrier's mass is the harmonic mean over directions.", "The distance to the next band is the least at one k-point, among the states within 0.1 eV of the edge.", "The masses are averaged over magnetic domains.", "The moments are held in their order, which a real crystal may have lost at 300 K. Another order, even of nearly the same energy, can halve or double a heavy mass.", "These masses can depend strongly on the U, and with the same U two codes differed by a quarter in one of our tests. Real carriers in such a crystal may hop as small polarons, which are left out.", "The remaining notes are on the crystal's structure and ground state.", "In our tests on five chlorides and bromides, the gap in r²SCAN with a U was up to 1.5 eV too narrow.", "r²SCAN+U+rVV10 can choose the wrong magnetic order, or give one to a crystal that really has none."], "caution": "Some of these results are doubtful; see the notes after them.", "structure": {"cell": {"a": 6.722, "c": 6.132}, "sites": [["Li", "1a", 0, 0, 0], ["Tl", "1d", "1/3", "2/3", 0.5], ["Mn", "1e", "2/3", "1/3", 0], ["Br", "6l", 0.3337, 0.0127, 0.7517]], "relaxed_in": "r²SCAN+U+rVV10 (U = 1.7 eV on Mn)", "starting_structure": "a calculated one from the Alexandria database"}, "values": {"electron_mass_mₑ": 0.27, "electron_masses_by_direction_mₑ": {"in the ab plane": 0.29, "along c": 0.24}, "electron_density_of_states_mass_mₑ": 0.25, "effective_density_of_conduction_states_at_300_K_per_cm3": 3.2e+18, "distance_to_the_next_conduction_band_of_its_spin_eV": 0.57, "hole_mass_mₑ": 1.2, "hole_masses_by_direction_mₑ": {"in the ab plane": 1.2, "along c": 1.0}, "hole_density_of_states_mass_mₑ": 2.8, "effective_density_of_valence_states_at_300_K_per_cm3": 1.2e+20, "distance_to_the_next_valence_band_of_its_spin_eV": 0.09}, "ground_state": {"method": "r²SCAN+U+rVV10", "program": "dft", "energy_above_hull_meV_per_atom": 51, "magnetic_order": "antiferromagnetic"}, "notes_on_the_results": {"notes": ["The gap of these bands, 0.53 eV, is well under HSE06's, 1.05, but HSE06 can overstate the gaps of such compounds, so either may be the nearer.", "The real crystal may be a metal, without these band edges.", "The magnetic cell is twice as large as the crystal's primitive cell. That folds the bands, so the next band can be the same one, brought from another wavevector."]}, "run_times": {"this_property": ["r²SCAN+U+rVV10 single point with band energies, 6 runs (18 atoms, 96 k-points, spin-polarised): from 36 s (bands at 35 k-points) to 2.9 min (bands at 320 k-points) on 16 vCPUs, summing to 11 min.", "BoltzTraP2, band interpolation and Boltzmann transport (18 atoms, 16 bands, 574 irreducible k-points): 26 s on 4 vCPUs (AMD EPYC).", "Together these used 3.0 vCPU-hours."]}}